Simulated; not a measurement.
{"formula": "Cr3Co3B8", "space_group": "Pmm2", "property": "plasma frequency and Fermi velocity", "method": {"name": "r²SCAN", "program": "The DFT code and BoltzTraP2 26.3.1", "known_error": "In our tests on 28 metals, its plasma frequencies missed the measured ones by 13% in the median and were mostly too high, most of all in the magnets Fe and FeSn, at 1.7 and 2.6 times the measured."}, "notes": ["BoltzTraP2 interpolated the bands from 455 irreducible k-points. The sums over the Fermi surface are at 300 K, without spin–orbit coupling. The plasma frequency is Drude's, unscreened. All electrons are taken to have one mean free path λ, which isn't calculated. Correlations that make electrons heavier are left out.", "These are the figures of the magnetic order that is given, and can change much with that order.", "The remaining notes are on the crystal's structure and ground state.", "r²SCAN puts the magnetic metals Cr, Fe and Co too low in energy beside many of their compounds, so one that has been made can seem unstable, most of all where that element is among its competing phases."], "caution": "The crystal's structure or ground state is in some doubt; see the notes after the results.", "values": {"plasma_frequency_eV": 2.52, "rms_fermi_velocity_1e5_m_per_s": 2.23, "resistivity_times_mean_free_path_1e-16_ohm_m2": 18.8, "lowest_plasma_frequency_eV": 1.62, "highest_plasma_frequency_eV": 2.89, "resistivity_times_mean_free_path_along_best_axis_1e-16_ohm_m2": 13.2, "resistivity_times_mean_free_path_along_worst_axis_1e-16_ohm_m2": 50.2}, "structure": {"cell": {"a": 2.917, "b": 2.952, "c": 12.413}, "sites": [["Cr", "1a", 0, 0, 0], ["Cr", "1b", 0, 0.5, 0.1894], ["Cr", "1c", 0.5, 0, 0.6818], ["Co", "1a", 0, 0, 0.3712], ["Co", "1d", 0.5, 0.5, 0.5001], ["Co", "1d", 0.5, 0.5, 0.8631], ["B", "1a", 0, 0, 0.5351], ["B", "1a", 0, 0, 0.8284], ["B", "1b", 0, 0.5, 0.6124], ["B", "1b", 0, 0.5, 0.7514], ["B", "1c", 0.5, 0, 0.1198], ["B", "1c", 0.5, 0, 0.2588], ["B", "1d", 0.5, 0.5, 0.0394], ["B", "1d", 0.5, 0.5, 0.3357]], "relaxed_in": "r²SCAN", "starting_structure": "a calculated one, made by putting other elements into a structure from the Materials Project or the Crystallography Open Database and relaxing it with the learned potential PET-OMat"}, "ground_state": {"method": "r²SCAN", "program": "dft", "energy_above_hull_meV_per_atom": 25, "magnetic_order": "ferrimagnetic", "kind_of_order_is_decided_in_this_method": false}, "notes_on_the_results": {"notes": ["The plasma frequency is 2.89 eV along b, 2.84 along a and 1.62 along c, with a root mean square of 2.52.", "The resistivity times λ is 13.2 × 10⁻¹⁶ Ω m² along b, 15.6 along a and 50.2 along c, with a harmonic mean of 18.8.", "The mean plasma frequency is 1.81 eV for the majority spin and 1.76 eV for the minority spin, which add in squares. In these sums the two spins have 0.16 and 0.22 states per eV and atom, with root-mean-square velocities of 2.46 and 2.05 × 10⁵ m/s. With one relaxation time, the current's spin polarisation is 2%, in favour of the majority spin.", "The remaining notes are on the crystal's structure and ground state.", "The magnetic order is undecided, since the lowest states are too close to rank with confidence. DFT often gives a metal weak moments that the real one lacks, so this one's may not be real."]}, "run_times": {"this_property": ["r²SCAN single point with band energies, 6 runs (28 atoms, 432 k-points, spin-polarised): from 85 s (bands at 78 k-points) to 2.7 min (bands at 320 k-points) on 16 vCPUs (AMD EPYC), summing to 12 min.", "BoltzTraP2, band interpolation and Boltzmann transport, 3 runs (28 atoms): from 6 s (22 bands, 78 irreducible k-points) to 6 s (23 bands, 455 irreducible k-points) on 4 vCPUs (AMD EPYC), summing to 18 s.", "Together these used 3.3 vCPU-hours."]}}